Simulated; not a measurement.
{"series": "on AlN(10-10), with one NH₂ on each top Al and one H on each top N: a precursor of Si binds at N–H and loses Cl as HCl", "what_changes": "the rest of the precursor", "about": "These values are gathered from the members' own records, and the series may have further members that aren't given here. A pair of members is compared in the methods that have both. The methods disagree on it if two put it in opposite orders, each by more than any stated margin, and it's otherwise too close to tell if one is within that margin. Signs are counted likewise. A percentage is null where the mean size is within the margin. Agreement between methods doesn't show that they're right.", "quantities": [{"quantity": "the barrier from the lowest earlier minimum on the surface to the saddle, in eV"}, {"quantity": "the largest rise on the whole way from the reactants to the products, any desorption included, in eV"}, {"quantity": "the saddle's energy from the gas, in eV", "methods_and_checks": ["Plane-wave PAW DFT on slabs in the DFT code, with no zero-point terms. A learned potential proposed the structures, r²SCAN+rVV10 converged them, and any other method is a single point on those. This sort of step missed our check against measurements. Against 4 measured apparent activation energies, of silanes with silica's OH and of water with Al–CH₃, with zero-point terms added, r²SCAN+rVV10 was off by 0.27 eV on average (31% of their mean size), and too low in 2. On the same structures the error was 0.26 eV (30%) in HSE06-D3(BJ), 0.28 eV (33%) in rev-vdW-DF2, 0.48 eV (56%) in RPBE. Of 5 differences over 0.3 eV between those cases, r²SCAN+rVV10 had the right sign in 3, and was off by 0.45 eV (55%) on average. One reference was measured in supercritical CO₂, and one is our slope through two measured rates. No barrier of a metal precursor, or on a nitride, was checked. As a rough test of energies, one molecule's ligand exchanges in r²SCAN+rVV10 released this share of a whole cycle's measured heat, which includes the film's condensation: 72% for Al₂O₃. RPBE has no dispersion term, so can put a state that dispersion binds, as it does a large adsorbed molecule, far too high. The methods' agreement is therefore also counted without it."], "members": [{"member": "SiCl₄", "note": "Its own record lists a doubt. Its saddle is very loose, or another motion's.", "r²SCAN+rVV10": -0.47, "HSE06-D3(BJ)": -0.7, "rev-vdW-DF2": -0.36, "RPBE": 1.03, "ωB97M-V": -0.46}, {"member": "SiH₂Cl₂", "note": "Its own record lists a doubt. Its saddle is very loose, or another motion's.", "r²SCAN+rVV10": 0.27, "HSE06-D3(BJ)": 0.15, "rev-vdW-DF2": 0.36, "RPBE": 1.11, "ωB97M-V": 0.27}], "agreement": {"margin": 0.03, "all methods but RPBE": {"on_each_member's_sign": {"agree": 2, "disagree": 0}, "on_each_pair's_order": {"agree": 1, "disagree": 0}}, "all methods": {"on_each_member's_sign": {"agree": 1, "disagree": 1}, "on_each_pair's_order": {"agree": 1, "disagree": 0}}, "HSE06-D3(BJ) against r²SCAN+rVV10": {"on_each_member's_sign": {"agree": 2, "disagree": 0}, "on_each_pair's_order": {"agree": 1, "disagree": 0}, "mean_difference": -0.175, "mean_absolute_difference_as_percent_of_the_mean_size": 47.3, "mean_absolute_difference_in_changes_between_members_as_percent_of_their_mean_size": 14.9}, "rev-vdW-DF2 against r²SCAN+rVV10": {"on_each_member's_sign": {"agree": 2, "disagree": 0}, "on_each_pair's_order": {"agree": 1, "disagree": 0}, "mean_difference": 0.1, "mean_absolute_difference_as_percent_of_the_mean_size": 27.0, "mean_absolute_difference_in_changes_between_members_as_percent_of_their_mean_size": 2.7}, "ωB97M-V against r²SCAN+rVV10": {"on_each_member's_sign": {"agree": 2, "disagree": 0}, "on_each_pair's_order": {"agree": 1, "disagree": 0}, "mean_difference": 0.005, "mean_absolute_difference_as_percent_of_the_mean_size": 1.4, "mean_absolute_difference_in_changes_between_members_as_percent_of_their_mean_size": 1.4}, "RPBE against r²SCAN+rVV10": {"on_each_member's_sign": {"agree": 1, "disagree": 1}, "on_each_pair's_order": {"agree": 1, "disagree": 0}, "mean_difference": 1.17, "mean_absolute_difference_as_percent_of_the_mean_size": 316.2, "mean_absolute_difference_in_changes_between_members_as_percent_of_their_mean_size": 89.2}}}, {"quantity": "the adsorption energy, in eV", "methods_and_checks": ["Plane-wave PAW DFT on slabs in the DFT code, with no zero-point terms. A learned potential proposed the structures, r²SCAN+rVV10 converged them, and any other method is a single point on those. This sort of step missed our check against measurements. Against 4 measured apparent activation energies, of silanes with silica's OH and of water with Al–CH₃, with zero-point terms added, r²SCAN+rVV10 was off by 0.27 eV on average (31% of their mean size), and too low in 2. On the same structures the error was 0.26 eV (30%) in HSE06-D3(BJ), 0.28 eV (33%) in rev-vdW-DF2, 0.48 eV (56%) in RPBE. Of 5 differences over 0.3 eV between those cases, r²SCAN+rVV10 had the right sign in 3, and was off by 0.45 eV (55%) on average. One reference was measured in supercritical CO₂, and one is our slope through two measured rates. No barrier of a metal precursor, or on a nitride, was checked. As a rough test of energies, one molecule's ligand exchanges in r²SCAN+rVV10 released this share of a whole cycle's measured heat, which includes the film's condensation: 72% for Al₂O₃. RPBE has no dispersion term, so can put a state that dispersion binds, as it does a large adsorbed molecule, far too high. The methods' agreement is therefore also counted without it."], "members": [{"member": "SiCl₄", "note": "Its own record lists a doubt.", "r²SCAN+rVV10": -1.01, "HSE06-D3(BJ)": -1.24, "rev-vdW-DF2": -0.85, "RPBE": 0.59, "ωB97M-V": -1.08}, {"member": "SiH₂Cl₂", "note": "Its own record lists a doubt.", "r²SCAN+rVV10": -1.03, "HSE06-D3(BJ)": -1.29, "rev-vdW-DF2": -0.88, "RPBE": 0.29, "ωB97M-V": -1.01}], "agreement": {"margin": 0.03, "all methods but RPBE": {"on_each_member's_sign": {"agree": 2, "disagree": 0}, "on_each_pair's_order": {"agree": 0, "disagree": 1}}, "all methods": {"on_each_member's_sign": {"agree": 0, "disagree": 2}, "on_each_pair's_order": {"agree": 0, "disagree": 1}}, "HSE06-D3(BJ) against r²SCAN+rVV10": {"on_each_member's_sign": {"agree": 2, "disagree": 0}, "on_each_pair's_order": {"agree": 0, "disagree": 0, "too_close_to_tell": 1}, "mean_difference": -0.245, "mean_absolute_difference_as_percent_of_the_mean_size": 24.0, "mean_absolute_difference_in_changes_between_members_as_percent_of_their_mean_size": null}, "rev-vdW-DF2 against r²SCAN+rVV10": {"on_each_member's_sign": {"agree": 2, "disagree": 0}, "on_each_pair's_order": {"agree": 0, "disagree": 0, "too_close_to_tell": 1}, "mean_difference": 0.155, "mean_absolute_difference_as_percent_of_the_mean_size": 15.2, "mean_absolute_difference_in_changes_between_members_as_percent_of_their_mean_size": null}, "ωB97M-V against r²SCAN+rVV10": {"on_each_member's_sign": {"agree": 2, "disagree": 0}, "on_each_pair's_order": {"agree": 0, "disagree": 0, "too_close_to_tell": 1}, "mean_difference": -0.025, "mean_absolute_difference_as_percent_of_the_mean_size": 4.4, "mean_absolute_difference_in_changes_between_members_as_percent_of_their_mean_size": null}, "RPBE against r²SCAN+rVV10": {"on_each_member's_sign": {"agree": 0, "disagree": 2}, "on_each_pair's_order": {"agree": 0, "disagree": 0, "too_close_to_tell": 1}, "mean_difference": 1.46, "mean_absolute_difference_as_percent_of_the_mean_size": 143.1, "mean_absolute_difference_in_changes_between_members_as_percent_of_their_mean_size": null}}}, {"quantity": "the reaction energy, in eV", "methods_and_checks": ["Plane-wave PAW DFT on slabs in the DFT code, with no zero-point terms. A learned potential proposed the structures, r²SCAN+rVV10 converged them, and any other method is a single point on those. This sort of step missed our check against measurements. Against 4 measured apparent activation energies, of silanes with silica's OH and of water with Al–CH₃, with zero-point terms added, r²SCAN+rVV10 was off by 0.27 eV on average (31% of their mean size), and too low in 2. On the same structures the error was 0.26 eV (30%) in HSE06-D3(BJ), 0.28 eV (33%) in rev-vdW-DF2, 0.48 eV (56%) in RPBE. Of 5 differences over 0.3 eV between those cases, r²SCAN+rVV10 had the right sign in 3, and was off by 0.45 eV (55%) on average. One reference was measured in supercritical CO₂, and one is our slope through two measured rates. No barrier of a metal precursor, or on a nitride, was checked. As a rough test of energies, one molecule's ligand exchanges in r²SCAN+rVV10 released this share of a whole cycle's measured heat, which includes the film's condensation: 72% for Al₂O₃. RPBE has no dispersion term, so can put a state that dispersion binds, as it does a large adsorbed molecule, far too high. The methods' agreement is therefore also counted without it."], "members": [{"member": "SiCl₄", "note": "Its own record lists a doubt.", "r²SCAN+rVV10": -0.17, "HSE06-D3(BJ)": -0.42, "rev-vdW-DF2": -0.15, "RPBE": 0.59, "ωB97M-V": -0.25}, {"member": "SiH₂Cl₂", "note": "Its own record lists a doubt.", "r²SCAN+rVV10": -0.17, "HSE06-D3(BJ)": -0.35, "rev-vdW-DF2": -0.12, "RPBE": 0.5, "ωB97M-V": -0.24}], "agreement": {"margin": 0.03, "all methods but RPBE": {"on_each_member's_sign": {"agree": 2, "disagree": 0}, "on_each_pair's_order": {"agree": 0, "disagree": 0, "too_close_to_tell": 1}}, "all methods": {"on_each_member's_sign": {"agree": 0, "disagree": 2}, "on_each_pair's_order": {"agree": 0, "disagree": 1}}, "HSE06-D3(BJ) against r²SCAN+rVV10": {"on_each_member's_sign": {"agree": 2, "disagree": 0}, "on_each_pair's_order": {"agree": 0, "disagree": 0, "too_close_to_tell": 1}, "mean_difference": -0.215, "mean_absolute_difference_as_percent_of_the_mean_size": 126.5, "mean_absolute_difference_in_changes_between_members_as_percent_of_their_mean_size": null}, "rev-vdW-DF2 against r²SCAN+rVV10": {"on_each_member's_sign": {"agree": 2, "disagree": 0}, "on_each_pair's_order": {"agree": 0, "disagree": 0, "too_close_to_tell": 1}, "mean_difference": 0.035, "mean_absolute_difference_as_percent_of_the_mean_size": 20.6, "mean_absolute_difference_in_changes_between_members_as_percent_of_their_mean_size": null}, "ωB97M-V against r²SCAN+rVV10": {"on_each_member's_sign": {"agree": 2, "disagree": 0}, "on_each_pair's_order": {"agree": 0, "disagree": 0, "too_close_to_tell": 1}, "mean_difference": -0.075, "mean_absolute_difference_as_percent_of_the_mean_size": 44.1, "mean_absolute_difference_in_changes_between_members_as_percent_of_their_mean_size": null}, "RPBE against r²SCAN+rVV10": {"on_each_member's_sign": {"agree": 0, "disagree": 2}, "on_each_pair's_order": {"agree": 0, "disagree": 0, "too_close_to_tell": 1}, "mean_difference": 0.715, "mean_absolute_difference_as_percent_of_the_mean_size": 420.6, "mean_absolute_difference_in_changes_between_members_as_percent_of_their_mean_size": null}}}]}